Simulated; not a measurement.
{"reaction": "[Zn(H₂O)₆]²⁺ + N₂H₄ ⇌ [Zn(N₂H₄)(H₂O)₅]²⁺ + H₂O", "what": "Binding of N₂H₄, to give Zn(II) with 1 × hydrazine, at a net charge of +2", "ligand": {"name": "hydrazine", "as_a_neutral_molecule": "N₂H₄", "SMILES_without_its_movable_protons,_and_with_its_donors_numbered": "[NH2:1][NH2:2]"}, "about": "An equilibrium in water at 25 °C and infinite dilution, of the sort that decides what wet etches, cleans and polishes dissolve and keep in solution. A complex here has one central atom, and is given in its lowest form found, with whatever number of bound waters that has. Ions and ligands are crossed to fill series, so many of these species would really precipitate, polymerise or react further, or form too slowly to be seen, and none of that is considered.", "series": ["Binding of N₂H₄, to give M(II) with 1 × hydrazine, at a net charge of +2", "Binding of L, with a charge of 0, to give Zn(II) with 1 × L, at a net charge of +2", "Binding of N₂H₄, to give Zn(II) with n × hydrazine, at a net charge of +2"], "method": {"solvent": "There are two models of the water, both inside a continuum. The fuller one gives each solute 12 explicit outer waters, beyond any that are bound to its centre. The other has no outer waters. The continuum has no hydrogen bonds, and hydrates small or highly charged ions too weakly, so without outer waters a reaction that neutralises charge is often too favourable by many powers of ten.", "structures": "The learned potential OrbMol-v2, with a cheap continuum and corrections from DFT, searched the number of bound waters, the donors, the protons' places, the shape and the conformation. The lowest forms were then relaxed in B3LYP-D4 by PySCF, in C-PCM water with SMD's radii, with def2-SVP on H to F, def2-TZVP on heavier atoms (less the main groups' f functions), and diffuse functions on N, chalcogens and halogens. They were ranked by their free energy in ωB97M-V, the main method, less 8 kJ/mol for each bound water, which is our estimate of its gain from outer waters. The lowest was given outer waters, as were any close second and any likely form with one or two more bound waters, which may last only among outer ones. The lowest of those was then taken, by that method and the potential's vibrations, or by DFT's own where those were in doubt. It's used in every method. The model with no outer waters uses the form from which that cluster was begun, which needn't be its own lowest. Except under its clusters, a species is described below as it is with no outer waters.", "outer_waters": "The learned potential searched about 250 arrangements of the outer waters on that form, and B3LYP-D4 relaxed the whole of the likeliest cluster in which the solute keeps its protons and ligands. Its vibrations are from one-sided differences of DFT's forces, less the potential's estimate of their anharmonic error. A solute X has the chemical potential of X(H₂O)₁₂, less that of (H₂O)₁₂ at a twelfth of the liquid's concentration. One minimum so stands for the liquid's many arrangements. Bound waters may come off as it relaxes, which leaves more than 12 outer ones, and those further ones are subtracted at water's own chemical potential. The solute's conformation isn't searched again among the waters, so it may keep an inner hydrogen bond that they would really open. A free ligand, or an ion with only water's ligands, usually has the mean of two or three independent searches. Any CCSD(T) value with outer waters is ωB97M-V's, plus what CCSD(T) changes in the reaction without them, in which each proton is for this counted as H₃O⁺ less H₂O. There is none if a species has another form among the waters.", "free_energies": "All methods share the terms for nuclear motion: a rigid rotor with B3LYP-D4's unscaled harmonic vibrations, from differences of its forces, with Grimme's free-rotor entropy for modes under about 100 cm⁻¹. Small imaginary wavenumbers, which waters' nearly free turns often give, count as real. The terms include the spin's multiplicity and the symmetry number, which for a complex and its clusters is that of its donors on the nearest ideal polyhedron, halved if it's chiral and its ligand isn't. A linear complex has the whole molecule's, if that is larger. Other forms, conformers and orbital degeneracy aren't counted. Solutes are at 1 mol/L, and water is the pure liquid.", "energies": "Final energies are single points by PySCF, in the def2-TZVPD basis with density fitting, in SMD's continuum of water at 25 °C, with SMD18's radii for Br and I and at least 2 Å for each metal. Elements past Kr have def2's scalar-relativistic core potentials, and there is no other relativity, no spin–orbit coupling and no counterpoise correction. The second continuum is C-PCM, with 1.2 times the van der Waals radii (1.32 Å for H, and at least 2.4 Å for metals) and no surface tensions. The values in a vacuum are on the same structures. There most ions with two or more negative charges don't bind their last electrons, which only the basis holds in. CCSD(T) is a composite estimate of its basis limit in a vacuum, with ωB97M-V's solvation energy added: Hartree–Fock in quadruple zeta, MP2's correlation extrapolated from triple and quadruple zeta (both by PySCF), and Psi4's DLPNO-CCSD(T) less its local MP2 in triple zeta, with its normal cut-offs, but for a tight one on pairs and looser ones on triples. The bases are jun-cc-pV(n+d)Z for H, B to F and Al to Cl, cc-pwCVnZ for the d block, and aug-cc-pwCVnZ less its highest diffuse shell for the heavier p block, with core potentials from Cu on. The d block's outer cores and the heavier p block's d shells are correlated, and other cores are frozen. On 14 small reactions of ours, the local approximation was 0.014 eV (0.6% of their mean size) from canonical CCSD(T) on average, and at most 0.04 eV (3%), and bound every complex a little too weakly.", "water": "With outer waters, a water molecule's chemical potential is the step from (H₂O)₁₂ to (H₂O)₁₃, by the means of about 16 searches of each. Without them, it's that of one molecule in the continuum, at 55.34 mol/L.", "properties": "Charges, spins and Wiberg's bond orders are of ωB97M-V's orbitals in SMD, in intrinsic atomic orbitals that are built on the free atoms' Hartree–Fock orbitals. The frontier levels are that calculation's too, where the lowest empty one is often a diffuse state, and the dipole is about the centre of mass.", "tests": "Of 464 species that were searched again with twice the starts, 13 came out over 14 kJ/mol lower with outer waters, which is 2.5 powers of ten in a constant, and 13 as much higher. The largest fall was 25 kJ/mol. Of 925 searches of outer waters on ions that had several, 1 ended over 25 kJ/mol above their middle one, or the lower of two. Such a stray is left out, but wouldn't be noticed in a complex with a ligand, which nearly always has only one. In 189 reactions with no outer waters, ωB97M-V/def2-QZVPPD was 2.9 kJ/mol from the main method on average (4.2% of their free energies' mean size). In 189 reactions with no outer waters, ωB97M-V by Psi4 was 0.9 kJ/mol from the main method on average (1.3% of their free energies' mean size).", "runs": "The runs below include those on rival forms, whose warnings needn't apply to the forms that are used."}, "results": [{"model": "with 12 outer waters", "equation": "[Zn(H₂O)₆]²⁺ + N₂H₄ ⇌ [Zn(N₂H₄)(H₂O)₅]²⁺ + H₂O", "known_error": "Against 553 binding constants that were measured, or follow from measured constants, ωB97M-V's values with 12 outer waters were 2.5 powers of ten off on average (50% of their mean size), with a mean error of +1.8. The other methods' average misses were: PBE0-D3(BJ) 3.3, r²SCAN-D4 2.9, CCSD(T) 2.5 (on 131). Between like-charged cases that differ only in the ion or the ligand, the 2741 changes were off by 67% of their measured mean size, and 92% of the 1754 of a power of ten or more had the right sign. Within one oxidation state, the 2708 changes were off by 67% of their measured mean size, and 92% of the 1736 of a power of ten or more had the right sign. The check of ωB97M-V, whose marks were 2 powers of ten, 50% and 85%, was missed. For the 270 with a ligand that we class, like this one, as binding by one donor, the mean error was +0.3, with a standard deviation of 1.9. For the 78 with this case's charges, the mean error was +2.4, with a standard deviation of 1.8. For the 45 with this ion, the mean error was +2.7, with a standard deviation of 2.1. Too few have this ligand to give an error for those.", "scatter": "Independent searches of one solute's outer waters scatter by about 6 kJ/mol, which here is a standard deviation of about 1.3 in the value.", "log₁₀ K of binding": {"ωB97M-V": 1.2, "PBE0-D3(BJ)": 0.3, "r²SCAN-D4": -0.2, "CCSD(T)": 1.2}, "agreement": "The 4 methods differ in sign, and span 1.4, or 117% of ωB97M-V's value. They share the structures and the model of the water, whose errors aren't in that spread."}, {"model": "with no outer waters", "equation": "[Zn(H₂O)₆]²⁺ + N₂H₄ ⇌ [Zn(N₂H₄)(H₂O)₅]²⁺ + H₂O", "known_error": "Against 553 binding constants that were measured, or follow from measured constants, ωB97M-V's values with no outer waters were 9.3 powers of ten off on average (185% of their mean size), with a mean error of +9.3. The other methods' average misses were: PBE0-D3(BJ) 10.0, r²SCAN-D4 10.1, LC-ωPBE-D3(BJ) 10.4, CCSD(T) 9.1 (on 188). Between like-charged cases that differ only in the ion or the ligand, the 2741 changes were off by 121% of their measured mean size, and 93% of the 1754 of a power of ten or more had the right sign. Within one oxidation state, the 2708 changes were off by 120% of their measured mean size, and 93% of the 1736 of a power of ten or more had the right sign. The check of ωB97M-V, whose marks were 2 powers of ten, 50% and 85%, was missed. For the 270 with a ligand that we class, like this one, as binding by one donor, the mean error was +6.9, with a standard deviation of 5.1. For the 78 with this case's charges, the mean error was +4.3, with a standard deviation of 3.5. For the 45 with this ion, the mean error was +8.0, with a standard deviation of 5.3. Too few have this ligand to give an error for those.", "log₁₀ K of binding": {"ωB97M-V": 3.5, "PBE0-D3(BJ)": 4.5, "r²SCAN-D4": 4.2, "LC-ωPBE-D3(BJ)": 4.3, "CCSD(T)": 3.6}, "agreement": "The 5 methods agree in sign, and span 1.0, or 29% of ωB97M-V's value. They share the structures and the model of the water, whose errors aren't in that spread.", "in_another_continuum": {"ωB97M-V in C-PCM": 3.6}}], "free_energy's_parts_kJ_per_mol": {"ωB97M-V energy in a vacuum": -75.7, "ωB97M-V SMD solvation": 31.1, "B3LYP-D4 nuclear motion, with spin and symmetry": 24.6, "total with no outer waters": -19.9, "ωB97M-V change to the model with outer waters": 13.2, "total with 12 outer waters": -6.7}, "species": [{"species": "[Zn(H₂O)₆]²⁺", "spin": "singlet", "coordination_number": 6, "shape": "octahedral", "bonds_to_the_centre": [{"donor": "H₂O", "B3LYP-D4_lengths_Å": [2.12, 2.12, 2.121, 2.125, 2.128, 2.128], "ωB97M-V_bond_orders": [0.11, 0.11, 0.11, 0.11, 0.11, 0.11]}], "ωB97M-V_charges_e": {"Zn": 1.58, "H₂O, on average": 0.07}, "most_positive_proton": {"on": "O", "ωB97M-V_charge_e": 0.436, "B3LYP-D4_bond_length_Å": 0.971}, "ωB97M-V_levels_eV": {"highest filled": -12.048, "lowest empty": 0.319}, "ωB97M-V_dipole_D": 6.14, "ωB97M-V_SMD_solvation_energy_kJ_per_mol": -912.2, "CCSD_T1_diagnostic": 0.0096, "B3LYP-D4_zero_point_energy_kJ_per_mol": 382.4, "B3LYP-D4_symmetric_stretch_of_the_bonds_to_the_centre_cm⁻¹": 347, "symmetry_number": 24, "searched": {"relaxations by the learned potential": 264, "constitutions ranked by DFT": 9, "forms that DFT began to relax": 6}, "other_forms": [{"form": "[Zn(H₂O)₅]²⁺", "spin": "singlet", "shape": "trigonal bipyramidal", "donors": {"H₂O": 5}, "free_energy_above_it_with_no_outer_waters_kJ_per_mol": {"ωB97M-V": 15.4, "PBE0-D3(BJ)": 12.4, "r²SCAN-D4": 18.5, "LC-ωPBE-D3(BJ)": 10.0}}], "its_clusters_with_outer_waters": [{"hydrogen_bonds_given_to_the_outer_waters": 12, "hydrogen_bonds_taken_from_them": 5, "ωB97M-V_charge_on_them_e": 0.56, "B3LYP-D4_bonds_to_the_centre_Å": {"H₂O": [2.102, 2.126, 2.15, 2.161, 2.169, 2.171]}, "ωB97M-V_chemical_potential_less_that_with_no_outer_waters_kJ_per_mol": -14.2}, {"hydrogen_bonds_given_to_the_outer_waters": 12, "hydrogen_bonds_taken_from_them": 5, "ωB97M-V_charge_on_them_e": 0.54, "B3LYP-D4_bonds_to_the_centre_Å": {"H₂O": [2.125, 2.137, 2.139, 2.141, 2.162, 2.184]}, "ωB97M-V_chemical_potential_less_that_with_no_outer_waters_kJ_per_mol": -15.3}, {"hydrogen_bonds_given_to_the_outer_waters": 11, "hydrogen_bonds_taken_from_them": 4, "ωB97M-V_charge_on_them_e": 0.56, "B3LYP-D4_bonds_to_the_centre_Å": {"H₂O": [2.119, 2.123, 2.126, 2.138, 2.162, 2.198]}, "ωB97M-V_chemical_potential_less_that_with_no_outer_waters_kJ_per_mol": -17.9}]}, {"species": "N₂H₄", "spin": "singlet", "most_positive_proton": {"on": "N", "ωB97M-V_charge_e": 0.305, "B3LYP-D4_bond_length_Å": 1.021}, "ωB97M-V_most_negative_donor's_charge_e": -0.59, "ωB97M-V_levels_eV": {"highest filled": -9.642, "lowest empty": 1.59}, "ωB97M-V_dipole_D": 2.79, "ωB97M-V_SMD_solvation_energy_kJ_per_mol": -22.7, "CCSD_T1_diagnostic": 0.0088, "B3LYP-D4_zero_point_energy_kJ_per_mol": 139.0, "symmetry_number": 2, "searched": {"relaxations by the learned potential": 132, "constitutions ranked by DFT": 1, "forms that DFT began to relax": 2}, "its_clusters_with_outer_waters": [{"hydrogen_bonds_given_to_the_outer_waters": 0, "hydrogen_bonds_taken_from_them": 2, "ωB97M-V_charge_on_them_e": -0.22, "ωB97M-V_chemical_potential_less_that_with_no_outer_waters_kJ_per_mol": -5.0}, {"hydrogen_bonds_given_to_the_outer_waters": 0, "hydrogen_bonds_taken_from_them": 2, "ωB97M-V_charge_on_them_e": -0.22, "ωB97M-V_chemical_potential_less_that_with_no_outer_waters_kJ_per_mol": 3.2}, {"hydrogen_bonds_given_to_the_outer_waters": 1, "hydrogen_bonds_taken_from_them": 2, "ωB97M-V_charge_on_them_e": -0.2, "ωB97M-V_chemical_potential_less_that_with_no_outer_waters_kJ_per_mol": -6.1}]}, {"species": "[Zn(N₂H₄)(H₂O)₅]²⁺", "spin": "singlet", "coordination_number": 6, "shape": "octahedral", "opposite_each_other": ["H₂O and H₂O", "H₂O and H₂O", "H₂O and amine N of N₂H₄"], "bonds_to_the_centre": [{"donor": "amine N of N₂H₄", "B3LYP-D4_lengths_Å": [2.131], "ωB97M-V_bond_orders": [0.16]}, {"donor": "H₂O", "B3LYP-D4_lengths_Å": [2.128, 2.139, 2.151, 2.16, 2.163], "ωB97M-V_bond_orders": [0.12, 0.11, 0.1, 0.1, 0.1]}], "ωB97M-V_charges_e": {"Zn": 1.56, "N₂H₄": 0.17, "H₂O, on average": 0.05}, "most_positive_proton": {"on": "O", "ωB97M-V_charge_e": 0.435, "B3LYP-D4_bond_length_Å": 0.972}, "ωB97M-V_levels_eV": {"highest filled": -10.352, "lowest empty": 0.412}, "ωB97M-V_dipole_D": 5.05, "ωB97M-V_SMD_solvation_energy_kJ_per_mol": -872.9, "CCSD_T1_diagnostic": 0.0097, "B3LYP-D4_zero_point_energy_kJ_per_mol": 470.9, "symmetry_number": 4, "searched": {"relaxations by the learned potential": 176, "constitutions ranked by DFT": 14, "forms that DFT began to relax": 9}, "other_forms": [{"form": "[Zn(N₂H₄)(H₂O)₄]²⁺", "spin": "singlet", "shape": "trigonal bipyramidal", "donors": {"amine N of N₂H₄": 1, "H₂O": 4}, "free_energy_above_it_with_no_outer_waters_kJ_per_mol": {"ωB97M-V": 8.1, "PBE0-D3(BJ)": 4.7, "r²SCAN-D4": 10.7, "LC-ωPBE-D3(BJ)": 2.2}}], "B3LYP-D4_harmonic_wavenumbers_cm⁻¹": "73 75 79 96 105 108 120 125 128 134 138 143 149 186 222 227 256 290 292 325 331 377 402 407 410 418 430 543 557 562 568 578 599 878 985 1092 1130 1274 1400 1576 1577 1578 1588 1592 1612 1618 3288 3443 3469 3528 3555 3745 3749 3750 3752 3803 3821 3824 3825 3828", "B3LYP-D4_atoms_Å": "Zn 0.000 0.000 0.000; N 0.072 1.393 1.611; N 1.047 2.415 1.324; H 0.221 0.977 2.537; H -0.847 1.844 1.639; H 1.011 3.146 2.039; H 1.971 1.981 1.385; O -2.100 0.249 -0.394; O 0.401 1.736 -1.221; O 2.119 -0.375 0.215; O 0.048 -1.251 -1.720; O -0.404 -1.694 1.241; H 2.647 -0.249 -0.590; H 0.748 2.337 -0.509; H -2.329 1.131 -0.731; H -0.813 -1.623 -1.974; H -0.952 -2.380 0.824; H 1.119 1.640 -1.867; H -0.837 -1.501 2.089; H 0.650 -2.010 -1.656; H -2.674 0.113 0.378; H 2.329 -1.271 0.522", "its_clusters_with_outer_waters": [{"hydrogen_bonds_given_to_the_outer_waters": 11, "hydrogen_bonds_taken_from_them": 3, "ωB97M-V_charge_on_them_e": 0.46, "B3LYP-D4_bonds_to_the_centre_Å": {"amine N of N₂H₄": [2.114], "H₂O": [2.098, 2.139, 2.151, 2.209, 2.269]}, "ωB97M-V_chemical_potential_less_that_with_no_outer_waters_kJ_per_mol": -14.3}], "the_first_cluster's_B3LYP-D4_atoms_Å": "Zn 0.000 0.000 0.000; N 0.229 1.432 1.538; N 1.372 2.265 1.257; H 0.277 1.026 2.481; H -0.593 2.051 1.528; H 1.467 2.985 1.979; H 2.203 1.672 1.305; O -2.171 0.393 -0.122; O 0.595 1.760 -1.302; O 2.094 -0.428 0.087; O -0.143 -1.058 -1.807; O -0.580 -1.691 1.197; H 2.485 -0.221 -0.795; H 1.045 2.256 -0.567; H -2.296 1.297 -0.512; H -1.065 -1.361 -1.959; H -0.887 -2.472 0.669; H 1.309 1.418 -1.880; H -1.359 -1.379 1.721; H 0.391 -1.884 -1.726; H -2.490 0.412 0.803; H 2.367 -1.347 0.316; O -2.811 -1.765 -1.676; H -2.833 -0.958 -1.110; H -3.515 -1.667 -2.335; O -1.417 -3.739 -0.386; H -2.064 -3.202 -0.899; H -1.915 -4.479 -0.007; O -1.971 2.811 -1.259; H -2.436 3.178 -2.048; H -1.056 2.586 -1.529; O -1.872 3.594 1.383; H -1.986 3.409 0.423; H -2.714 3.335 1.786; O -2.405 -0.276 2.639; H -1.705 -0.128 3.319; H -3.160 -0.656 3.112; O 1.177 -2.365 3.137; H 0.870 -3.146 3.623; H 0.492 -2.204 2.437; O 1.169 -3.475 -1.412; H 0.289 -3.783 -1.105; H 1.705 -3.372 -0.595; O 2.728 0.307 -2.473; H 3.595 0.668 -2.713; H 2.660 -0.566 -2.939; O -0.107 -0.036 4.161; H 0.412 -0.854 3.998; H -0.024 0.148 5.109; O 2.683 -2.981 0.889; H 2.288 -2.891 1.788; H 3.604 -3.254 1.019; O 2.538 -2.213 -3.545; H 2.014 -2.268 -4.358; H 2.033 -2.733 -2.883; O -3.378 3.845 -3.381; H -3.327 3.309 -4.188; H -3.072 4.724 -3.655"}], "run_times": ["a search by a learned potential (OrbMol-v2, with a cheap continuum), with single points by B3LYP-D4 in C-PCM water in PySCF, 3 runs (3 to 22 atoms): 18 to 226 s each on 8 vCPUs (AMD EPYC).", "relaxation of the likeliest forms by B3LYP-D4 in C-PCM water, in PySCF, 2 runs (19 to 22 atoms): 412 to 598 s each on 8 vCPUs (AMD EPYC).", "a search by a learned potential (OrbMol-v2, with a cheap continuum), with single points and forces by B3LYP-D4 in C-PCM water in PySCF, 2 runs (19 to 22 atoms): 164 to 520 s each on 8 vCPUs (AMD EPYC).", "relaxation of the likeliest forms by B3LYP-D4 in C-PCM water, in PySCF, 2 runs (3 to 6 atoms): 17 to 38 s each on 4 vCPUs (AMD EPYC, Intel Xeon).", "vibrations by B3LYP-D4 in C-PCM water, in PySCF, 2 runs (3 to 6 atoms): 5 to 16 s each on 4 vCPUs (AMD EPYC).", "def2-TZVPD single points in PySCF, in four functionals in SMD water, and in ωB97M-V also in C-PCM and a vacuum, 9 runs (3 to 22 atoms): 11 to 516 s each on 4 vCPUs (AMD EPYC).", "vibrations by B3LYP-D4 in C-PCM water, in PySCF, 4 runs (16 to 22 atoms): 155 to 439 s each on 16 vCPUs (AMD EPYC).", "a search of outer waters by a learned potential (OrbMol-v2, with a cheap continuum), 7 runs (42 to 58 atoms): 464 to 1,092 s each on 32 vCPUs (AMD EPYC, Intel Xeon).", "relaxation with outer waters by B3LYP-D4 in C-PCM water, in PySCF, 7 runs (42 to 58 atoms): 458 to 1,132 s each on 16 vCPUs (AMD EPYC).", "vibrations with outer waters by B3LYP-D4 in C-PCM water, in PySCF, 11 runs (42 to 58 atoms): 959 to 2,861 s each on 32 vCPUs (AMD EPYC, Intel Xeon).", "def2-TZVPD single points in PySCF, in three functionals in SMD water, 3 runs (55 atoms): 1,024 to 1,275 s each on 16 vCPUs (AMD EPYC, Intel Xeon).", "def2-TZVPD single points in PySCF, in three functionals in SMD water, 3 runs (42 atoms): 605 to 648 s each on 8 vCPUs (AMD EPYC).", "def2-TZVPD single points in PySCF, in three functionals in SMD water (58 atoms): 676 s on 32 vCPUs (Intel Xeon)."]}